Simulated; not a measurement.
{"property": "binding of a point defect to a dislocation", "host": "Si", "host_structure": "diamond-cubic", "dislocation": "Frank partial of vacancy type", "burgers_vector": "1/3⟨111⟩, 3.14 Å long", "line": "⟨110⟩", "fault_plane": "{111}", "form": "5/7 ring, with every atom fourfold (rings as seen along the line), which in r²SCAN lies 0.07 eV/Å above the lowest form found", "defect": "Mg in place of Si", "series": ["Substitutes for Si, and its vacancy, at the Frank partial of vacancy type in Si, by defect", "Mg in place of Si at the dislocations of Si, by dislocation", "Substitutional Mg at the Frank partial of vacancy type in diamond-cubic elements, by host"], "definition": "The defect's energy in the perfect crystal less that at its best place found at the core, each over the same cell without it, so that a positive value means attraction. The defect is defined by the atoms added and removed, and may take any shape. The main value has the Fermi level at the middle of each method's own gap, and on each side the charge that HSE06 makes stable there, among those found. The cores' own bands keep their filling.", "cell": "A periodic cell of 616 atoms, 15.4 Å long along the line, has two straight dislocations of opposite sign, joined by a ribbon of intrinsic stacking fault. Each lies 16 Å from the nearest other, and the cell was strained to cancel its mean stress, except along the line. One dislocation takes the defect.", "method": "Plane-wave PAW DFT in our DFT code, at 0 K, with no vibrations or spin–orbit coupling. Every run has a cutoff of 330 eV (the middle of its fade, and below the program's default for many elements) and Gaussian smearing of 0.01 eV. r²SCAN relaxed the structures, at its own lattice. The values in HSE06 and a dielectric-dependent r²SCAN hybrid (8.5% exact exchange, which is 1/ε∞ in r²SCAN) are single points on those. Each supercell's energy follows our DFT code's search for lower electronic states, magnetic ones included. The reference is a perfect supercell of 576 atoms with the same length along the line. Forces are under 0.02 eV/Å, at the k-point (¼, ¼, ¼). Charged cells have Kumagai and Oba's correction, with r²SCAN's static permittivity (a mean of 11.7), and the two cells are aligned by the potential at the atoms farthest from the cores. A charge counts only where our own test finds its carriers bound to the defect, and not spread through the cell or along a core. A carrier that only a hybrid's own relaxation would trap is missed.", "search": "At the core the learned potential PET-MAD made 65 relaxations, from unlike sites and from random leaps. At each charge of the main search another learned potential relaxed 45 starts. DFT relaxed 19 structures: the lowest of those and some sites picked for their strain or bonding, and at other charges its own lowest and some with a bond opened. The perfect crystal was searched likewise, with 7 in DFT.", "known_errors": "This kind of calculation missed its small check against measurements. In Si, r²SCAN binds neutral O 44% and neutral B 90% more strongly than measured, and neutral Au 53% more weakly, though measurements average over sites. A weaker check of sites, mostly against images of nitride alloys, passed with 9 of 10: in eight cases in GaN, AlN and diamond (four from one experiment) r²SCAN puts the solute on the observed side of the core, as its size alone would, and in GaN it picks the dislocation that gathers more Al, but not the one that gathers more Mg. Binding energies in other hosts, and the charge levels, are unchecked. In 15 repeats, a cell with 1.8 times the atoms changed r²SCAN's binding by 0.025 eV (3%) on average, and by up to 0.08 eV (20%) for a charged dopant in GaAs. In 5, a longer line changed it by 0.016 eV (1%) on average. In 29 random cases, two searches from different seeds, one twice as wide and neither with exchanges of atoms, gave main values within 0.05 eV in 25. For a vacancy and an interstitial in SiC they differed by 0.6 and 0.7 eV (19 and 66%). In 6 cases the energy at some charge differed by over 0.1 eV, so the other charges and the levels are less sure. On 67 bindings in 14 semiconductors, r²SCAN in VASP differed by 0.024 eV (2%) on average, and at most by 0.18 eV (43%), for Cu in InP. That leaves out five in which VASP ended in another spin state, and those in which it gave no value. In 58 tests of r²SCAN, PBEsol and RPBE on small cells, these settings gave forces within 0.5% of those at 600 eV with the default cores.", "charge": {"at_the_core": 0, "in_the_perfect_crystal": -1}, "binding_energy_eV": {"r²SCAN": 2.8, "HSE06": 2.97, "dielectric-dependent r²SCAN hybrid": 2.88}, "agreement": "All find attraction. They span 0.17 eV, or 6% of their mean size.", "by_charge": {"+2": {"r²SCAN at the core": "7 Si at 2.56–3.12 Å, 0.0 μB, but not stable while the clean core is neutral, so the core itself may hold these carriers", "r²SCAN in the perfect crystal": "leaves holes in a band"}, "+1": {"r²SCAN at the core": "7 Si at 2.56–3.16 Å, 1.0 μB, but not stable while the clean core is neutral, so the core itself may hold these carriers", "r²SCAN in the perfect crystal": "4 Si at 2.59 Å, 3.0 μB"}, "0": {"r²SCAN at the core": "6 Si at 2.53–3.15 Å, 0.0 μB", "r²SCAN in the perfect crystal": "4 Si at 2.52–2.60 Å, 2.0 μB", "binding_eV": {"r²SCAN": 2.91, "HSE06": 3.1}}, "−1": {"r²SCAN at the core": "5 Si at 2.61–3.00 Å, 1.0 μB, and metastable, as freeing carriers to a band gains 0.49 eV", "r²SCAN in the perfect crystal": "4 Si at 2.51–2.62 Å, 1.0 μB"}, "−2": {"r²SCAN at the core": "5 Si at 2.61–3.00 Å, 0.0 μB, but not stable while the clean core is neutral, so the core itself may hold these carriers", "r²SCAN in the perfect crystal": "4 Si at 2.50–2.51 Å, 0.0 μB"}}, "charge_levels": {"about": "Transitions between the charges that count, in eV above the perfect crystal's valence edge, so with no shallow, hydrogen-like ones. HSE06 has only the charges that r²SCAN makes stable, or nearly so, in or near its gap, at the core or in the crystal. The core's are given only within the window in which the clean core stays neutral, as judged by the clean array's bands and by opening a bond to trap two carriers.", "r²SCAN": {"crystal's_gap": 0.77, "in_the_perfect_crystal": {"+1/0": 0.08, "0/−1": 0.28, "−1/−2": 0.6}, "window": [0.15, 0.54], "at_the_core": "none found", "binding_eV_with_the_Fermi_level_at_the_window's_ends": [2.91, 2.65]}, "HSE06": {"crystal's_gap": 1.15, "in_the_perfect_crystal": {"+1/0": 0.24, "0/−1": 0.45, "−1/−2": 0.81}, "window": [0.17, 0.92], "at_the_core": "none found", "binding_eV_with_the_Fermi_level_at_the_window's_ends": [3.03, 2.51]}}, "by_place": {"about": "r²SCAN's binding at each unlike place that it relaxed, with the charge 0 there and in the perfect crystal.", "columns": ["x from the core's middle (Å)", "y", "the clean site's volume (% over the crystal's)", "nearest atoms", "binding (eV)"], "rows": [[1.6, -1.1, 5.8, "6 Si at 2.53–3.15 Å, with 0 μB, for 2 in the crystal", 2.91], [-0.1, -0.3, -3.4, "6 Si at 2.46–2.93 Å, with 0 μB, for 2 in the crystal", 1.96], [2.6, 0.3, 4.9, "5 Si at 2.60–3.01 Å, with 0 μB, for 2 in the crystal", 1.95], [0.0, 0.9, -5.0, "7 Si at 2.56–3.17 Å, with 0 μB, for 2 in the crystal", 1.86], [2.5, 2.4, 9.8, "4 Si at 2.62–2.67 Å, with 0 μB, for 2 in the crystal", 1.4], [-2.3, 1.4, -10.0, "6 Si at 2.50–3.00 Å, with 0 μB, for 2 in the crystal", 0.56], [-7.4, 10.7, 0.2, "4 Si at 2.49–2.63 Å, with 0 μB, for 2 in the crystal", 0.11, "between the dislocations"]]}, "structures_in_r²SCAN": {"about": "Of the main states. Atoms are given in Å from the guest, with z along the line, and at the core y normal to {111}. The crystal's nearest neighbours are 2.36 Å apart. A Löwdin charge depends on its basis, and suits only a comparison of the two places.", "clean_core": {"period_ang": 3.85, "in_7.70_ang_of_line": {"rings_of_3_4_5_or_7_atoms": {"5": 4, "7": 6}, "atoms_without_their_four_usual_neighbours": {}}, "shortest_and_longest_bonds_ang": {"Si–Si": [2.26, 2.56]}, "least_and_greatest_bond_angle_deg": [85, 134]}, "at_the_core": {"ang_from_the_core's_middle": 1.9, "side": "away from the extra half-plane (stretched)", "clean_site's_Voronoi_volume_percent_over_the_crystal's": 5.8, "clean_site's_neighbours": {"Si": 4}, "electron's_potential_energy_at_the_clean_site_over_the_far_atoms'_eV": -0.27, "nearest_atoms": "6 Si at 2.53–3.15 Å", "ang_off_its_site": 0.52, "host_atoms_that_moved_over_0.3_bonds": 0, "Lowdin_charge_e": 1.37, "moment_added_to_the_cell_muB": 0.0, "atoms": ["Mg 0.00 0.00 0.00", "Si 1.34 1.36 1.67", "Si -0.12 -2.56 -0.11", "Si -1.72 1.10 -1.74", "Si 0.72 1.31 -2.43", "Si -1.85 0.89 2.38", "Si -2.29 2.14 0.33", "Si 0.19 0.15 3.36", "Si 3.06 0.35 -2.10", "Si 1.13 -3.19 1.76", "Si -3.32 -0.76 -1.82", "Si 3.45 0.39 1.75", "Si 1.07 -3.14 -2.07", "Si -3.48 -0.81 2.07"]}, "in_the_perfect_crystal": {"nearest_atoms": "4 Si at 2.51–2.62 Å", "ang_off_its_site": 0.02, "host_atoms_that_moved_over_0.3_bonds": 0, "Lowdin_charge_e": 1.37, "moment_added_to_the_cell_muB": 1.0, "guest's_Hirshfeld_moment_muB": 0.1, "charge_correction_eV": 0.06, "atoms": ["Mg 0.00 0.00 0.00", "Si 0.03 2.51 -0.04", "Si -2.35 -0.87 -0.05", "Si 1.23 -0.87 2.02", "Si 1.25 -0.88 -2.13", "Si 0.03 -0.02 3.84", "Si -3.35 -0.03 1.89", "Si -1.09 3.17 1.89", "Si -0.01 0.01 -3.88", "Si 3.38 0.00 -1.93", "Si -1.11 3.19 -1.94", "Si 1.12 -3.20 -1.93", "Si -3.38 -0.02 -1.94", "Si 2.24 3.20 -0.01", "Si -2.27 -3.18 -0.01", "Si 3.38 -0.02 1.96", "Si 1.15 -3.18 1.96"]}}, "run_times": ["r²SCAN relaxation of the host alone in the dipole's cell, with a search for lower electronic states, in our DFT code (616 atoms): 462 s on 32 vCPUs (AMD EPYC).", "a search of a defect's sites and shapes, with the learned potential PET-MAD, 2 runs (576 to 616 atoms): 219 to 282 s each on 16 vCPUs (AMD EPYC, Intel Xeon).", "r²SCAN relaxation of the defect in the dipole's cell, with a search for lower electronic states, in our DFT code, 19 runs (616 atoms): 31 to 145 s each on one H100.", "relaxations with a learned potential, and not DFT, 10 runs (576 to 616 atoms): 3 to 14 s each on one shared H100.", "r²SCAN relaxation of the host after the guest has left, in the dipole's cell, with a search for lower electronic states, in our DFT code, 5 runs (616 atoms): 31 to 39 s each on one H100.", "HSE06 single point of the defect in the dipole's cell, with a search for lower electronic states, in our DFT code, 3 runs (616 atoms): 56 s each on one H100.", "HSE06 single point of the host alone in the dipole's cell, with a search for lower electronic states, in our DFT code (616 atoms): 51 s on one H200.", "r²SCAN relaxation of carriers that the clean core traps, in the dipole's cell, with a search for lower electronic states, in our DFT code, 2 runs (616 atoms): 401 to 707 s each on 32 vCPUs (AMD EPYC).", "dielectric-dependent r²SCAN hybrid single point of the defect in the dipole's cell, with a search for lower electronic states, in our DFT code (616 atoms): 69 s on one H100.", "dielectric-dependent r²SCAN hybrid single point of the host alone in the dipole's cell, with a search for lower electronic states, in our DFT code (616 atoms): 67 s on one H200.", "r²SCAN relaxation of the host alone in the perfect supercell, with a search for lower electronic states, in our DFT code (576 atoms): 321 s on 32 vCPUs (AMD EPYC).", "r²SCAN relaxation of the defect in the perfect supercell, with a search for lower electronic states, in our DFT code, 5 runs (576 atoms): 412 to 10,316 s each on 32 vCPUs (AMD EPYC, Intel Xeon).", "r²SCAN relaxation of the defect in the perfect supercell, with a search for lower electronic states, in our DFT code, 2 runs (576 atoms): 183 to 462 s each on one H100.", "HSE06 single point of the defect in the perfect supercell, with a search for lower electronic states, in our DFT code, 4 runs (576 atoms): 52 to 184 s each on one H100.", "HSE06 single point of the host alone in the perfect supercell, with a search for lower electronic states, in our DFT code (576 atoms): 47 s on one H100.", "dielectric-dependent r²SCAN hybrid single point of the defect in the perfect supercell, with a search for lower electronic states, in our DFT code (576 atoms): 73 s on one H100.", "dielectric-dependent r²SCAN hybrid single point of the host alone in the perfect supercell, with a search for lower electronic states, in our DFT code (576 atoms): 56 s on one H200."]}